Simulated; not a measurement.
{"formula": "Zr4RhAg", "space_group": "Cmmm", "property": "Bader charges", "method": {"name": "r²SCAN, with Bader's analysis of the density", "program": "our DFT code", "known_error": "In our tests on over 100 crystals, our DFT code's and VASP's mean charges of an element differed by 0.01 e in the median, and by about 0.3 e at most, in perchlorates, where our DFT code's match a calculation with all the electrons."}, "notes": ["A Bader charge is not an oxidation state: in a salt it's usually smaller, and in an alloy it also counts how the atoms share the space.", "Our own script averages the atoms' charges, and gives any maximum of the density on a bond between two like atoms of a non-metal or metalloid to those atoms.", "Electrons between the atoms, as in an electride, count as an atom's unless the density has a maximum there."], "caution": "Some of these results are doubtful; see the notes after them.", "structure": {"cell": {"a": 4.71, "b": 10.906, "c": 4.714}, "sites": [["Zr", "4i", 0, 0.3433, 0], ["Zr", "4j", 0, 0.1568, 0.5], ["Rh", "2a", 0, 0, 0], ["Ag", "2c", 0.5, 0, 0.5]], "relaxed_in": "r²SCAN", "starting_structure": "a calculated one from the Open Quantum Materials Database"}, "values": {"mean_charges_e": {"Zr": null, "Rh": -1.82, "Ag": -1.17}, "mean_basin_volumes_Å3": {"Zr": 17.9, "Rh": 25.2, "Ag": 22.1}, "electrons_outside_the_atoms_per_formula_unit": null}, "ground_state": {"method": "r²SCAN", "program": "our DFT code", "energy_above_hull_meV_per_atom": 27, "magnetic_order": "none"}, "notes_on_the_results": {"notes": ["The density has maxima away from the nuclei, whose 0.46 electrons per formula unit belong to no atom.", "Some are so faint that a small change of the density could remove them. Zr has +0.86 e with them and about +0.75 without, so its charge is not settled.", "The remaining notes are on the crystal's structure and ground state.", "The crystal lies 27 meV per atom above another structure of this formula, one from OQMD in space group P4/mmm."]}, "run_times": {"this_property": ["Our DFT code, r²SCAN single point with Bader charges (6 atoms, 864 k-points): 28 s on 4 vCPUs (Intel Xeon)."]}}